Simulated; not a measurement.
{"formula": "BaSrCa2Pd", "space_group": "P4/mmm", "property": "orbital make-up of the electronic states", "method": {"name": "r²SCAN, with Löwdin's projections of the states", "program": "our DFT code", "known_error": "In our tests on 61 crystals, our DFT code and VASP agreed within 0.05 eV on a centre and 1 point on a share nine times in ten, but another choice of orbitals often changes a share by 10 to 60% of itself, and typically moves a centre by 0.1 eV, or by 0.3 for an early metal's d and 0.7 for a metal's p."}, "notes": ["Our DFT code projects the states on free atoms' orbitals, made orthogonal by Löwdin's method, and our own script averages over energy, so counts and shares are approximate.", "The remaining notes are on the crystal's structure and ground state.", "r²SCAN can give a metal moments that are too large, or that the real one lacks, and can choose the wrong order."], "caution": "Some of these results are doubtful; see the notes after them.", "structure": {"cell": {"a": 5.86, "c": 6.052}, "sites": [["Ba", "1a", 0, 0, 0], ["Sr", "1c", 0.5, 0.5, 0], ["Ca", "2e", 0, 0.5, 0.5], ["Pd", "1d", 0.5, 0.5, 0.5]], "relaxed_in": "r²SCAN", "starting_structure": "a calculated one from the Alexandria database"}, "values": {"filled_shells": null, "shares_at_the_fermi_level_percent": null}, "ground_state": {"method": "r²SCAN", "program": "our DFT code", "energy_above_hull_meV_per_atom": 42, "magnetic_order": "ferromagnetic"}, "notes_on_the_results": {"notes": ["A run for this analysis departs from the ground state's: a moment differs by 0.17 μB. So one of the two isn't converged, or they are in different states. For that reason its figures, which follow, don't count as the crystal's values. Filled states per atom, of the shells that this analysis covers, with their centre, and in brackets their mean energies around the 10% and the 90% mark: Ba 5p, 6.0 electrons at −14.87 eV (−14.93 to −14.80); Pd 4d, 9.7 electrons at −2.97 eV (−3.12 to −2.81). Energies are from the Fermi level, and states are counted down to −12 eV, or −17 for Ba 5p. A shell may have gaps between its marks, and a little weight in a distant band can pull either one far out.", "A run for this analysis departs from the ground state's: a moment differs by 0.17 μB. So one of the two isn't converged, or they are in different states. For that reason its figures, which follow, don't count as the crystal's values. States at the Fermi level, per eV and per atom of each element: Ba 5d 0.993, Sr 4d 0.615, Ca 3d 0.391 and Pd 4d 0.054. So the states there are 29% Ba 5d, 18% Sr 4d, 23% Ca 3d, 2% Pd 4d and 29% in other orbitals. The d shells of Ba, Sr and Ca are wide enough to take in part of their neighbours' states, so their shares can be too high. All the states, of both spins, per eV and atom: 0.691 at the Fermi level. Below it they average 0.625 over 0.3 eV and 0.663 over 1.5 eV, and above it 0.704 and 1.175. Within 1.5 eV of the Fermi level, and averaged over about 0.1 eV, that density is highest (1.63) at +1.25 eV. It is lowest (0.55) at −0.25 eV."]}, "run_times": {"this_property": ["Our DFT code, r²SCAN single point with density of states, 8 runs (5 atoms, 11×11×11 k-mesh for the density of states, spin-polarised): from 18 s (6×6×6 k-mesh) to 1.7 min (9×9×9 k-mesh) on 16 vCPUs, summing to 6.1 min.", "Of these, the runs added for the analysis of the shells (methods run: r²SCAN) used 55 vCPU-minutes.", "Of these, the runs added for the analysis of the Fermi level (methods run: r²SCAN) used 42 vCPU-minutes.", "A calculation may also rest on runs that weren't added for it."]}}